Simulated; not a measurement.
{"formula": "Sr6RhPt", "space_group": "P-31c", "property": "orbital make-up of the electronic states", "method": {"name": "r²SCAN, with Löwdin's projections of the states", "program": "our DFT code", "known_error": "In our tests on 61 crystals, our DFT code and VASP agreed within 0.05 eV on a centre and 1 point on a share nine times in ten, but another choice of orbitals often changes a share by 10 to 60% of itself, and typically moves a centre by 0.1 eV, or by 0.3 for an early metal's d and 0.7 for a metal's p."}, "notes": ["Our DFT code projects the states on free atoms' orbitals, made orthogonal by Löwdin's method, and our own script averages over energy, so counts and shares are approximate.", "A shell's centre is the mean energy of the middle 80% of its filled states, over all its element's atoms, and its marks are the means around their 10% and 90% points. Its count includes its share of the bonds, so a formally empty shell has one too.", "Energies are from the Fermi level, and states are counted down to −12 eV. A shell may have gaps between its marks, so its centre is a mean and needn't be a level. Weight in a distant band can pull a mark far out, and the centre too.", "Densities of states are of both spins, and are converged to about 5%, except beside narrow peaks and in dips. Those at the Fermi level are averaged over about 0.1 eV, so beside a steep edge they take in its tail.", "The rest of the states lies in shells that aren't named, such as most elements' outer s, or in no orbital, as between the atoms. Most metals' empty p shells aren't projected on, so their neighbours' counts and shares take in part of that weight.", "The empty d shell of Sr is projected on for the shares, and not for the counts.", "The d shell of Sr is wide enough to take in part of the neighbours' states, so its weight at the Fermi level can be too high.", "These states are calculated without spin–orbit coupling, which would split Pt 5d."], "structure": {"cell": {"a": 7.366, "c": 14.195}, "sites": [["Sr", "12i", 0.0112, 0.3319, 0.123], ["Rh", "2b", 0, 0, 0], ["Pt", "2c", "1/3", "2/3", 0.25]], "relaxed_in": "r²SCAN", "starting_structure": "a calculated one from the Alexandria database"}, "values": {"filled_shells": {"Rh 4d": {"electrons_per_atom": 9.2, "centre_eV": -1.64, "lower_mark_eV": -1.8, "upper_mark_eV": -1.4}, "Pt 5d": {"electrons_per_atom": 9.6, "centre_eV": -2.92, "lower_mark_eV": -3.0, "upper_mark_eV": -2.8}}, "states_at_the_fermi_level_per_eV_per_atom": 0.59, "mean_states_per_eV_per_atom_in_ranges_from_the_fermi_level": {"−1.5 to 0 eV": 0.65, "−0.3 to 0 eV": 0.59, "0 to 0.3 eV": 0.6, "0 to 1.5 eV": 0.89}, "shares_at_the_fermi_level_percent": {"Sr 4d": 68, "Rh 4d": 3, "Pt 5d": 1, "the rest": 28}, "states_at_the_fermi_level_per_eV_per_atom_of_its_element": {"Sr 4d": 0.54, "Rh 4d": 0.14, "Pt 5d": 0.054}}, "ground_state": {"method": "r²SCAN", "program": "our DFT code", "energy_above_hull_meV_per_atom": 1, "magnetic_order": "none"}, "notes_on_the_results": {"notes": ["Within 1.5 eV of the Fermi level the density of states, per eV and atom and averaged over about 0.1 eV, is highest (2.27) at the lower end of that range. Within 1.5 eV of the Fermi level it is lowest (0.46) at −0.35 eV."]}, "run_times": {"this_property": ["Our DFT code, r²SCAN single point with density of states, 2 runs (16 atoms, 108 k-points, 605-point k-mesh for the density of states): 36 to 56 s each on 16 vCPUs (AMD EPYC).", "Of these, the runs added for the analysis of the shells (methods run: r²SCAN) used 9.6 vCPU-minutes.", "Of these, the runs added for the analysis of the Fermi level (methods run: r²SCAN) used 15 vCPU-minutes.", "A calculation may also rest on runs that weren't added for it."]}}